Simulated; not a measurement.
{"formula": "Ba3Au2", "space_group": "R-3c", "property": "orbital make-up of the electronic states", "method": {"name": "r²SCAN, with Löwdin's projections of the states", "program": "our DFT code", "known_error": "In our tests on 61 crystals, our DFT code and VASP agreed within 0.05 eV on a centre and 1 point on a share nine times in ten, but another choice of orbitals often changes a share by 10 to 60% of itself, and typically moves a centre by 0.1 eV, or by 0.3 for an early metal's d and 0.7 for a metal's p."}, "notes": ["Our DFT code projects the states on free atoms' orbitals, made orthogonal by Löwdin's method, and our own script averages over energy, so counts and shares are approximate.", "A shell's centre is the mean energy of the middle 80% of its filled states, over all its element's atoms, and its marks are the means around their 10% and 90% points. Its count includes its share of the bonds, so a formally empty shell has one too.", "Energies are from the Fermi level, and states are counted down to −12 eV, or −17 for Ba 5p. A shell may have gaps between its marks, so its centre is a mean and needn't be a level. Weight in a distant band can pull a mark far out, and the centre too.", "Densities of states are of both spins, and are converged to about 5%, except beside narrow peaks and in dips. Those at the Fermi level are averaged over about 0.1 eV, so beside a steep edge they take in its tail.", "The rest of the states lies in shells that aren't named, such as most elements' outer s, or in no orbital, as between the atoms. Most metals' empty p shells aren't projected on, so their neighbours' counts and shares take in part of that weight.", "The empty d shell of Ba is projected on for the shares, and not for the counts.", "The d shell of Ba is wide enough to take in part of the neighbours' states, so its weight at the Fermi level can be too high.", "These states are calculated without spin–orbit coupling, which would split Au 5d and Ba 5p."], "caution": "The crystal's structure or ground state is in some doubt; see the notes after the results.", "structure": {"cell": {"a": 8.177, "c": 22.913}, "sites": [["Ba", "18e", 0.3217, 0, 0.25], ["Au", "12c", 0, 0, 0.1618]], "relaxed_in": "r²SCAN", "starting_structure": "a calculated one from the Alexandria database"}, "values": {"filled_shells": {"Ba 5p": {"electrons_per_atom": 6.0, "centre_eV": -14.5, "lower_mark_eV": -14.6, "upper_mark_eV": -14.4}, "Au 5d": {"electrons_per_atom": 9.9, "centre_eV": -4.77, "lower_mark_eV": -4.9, "upper_mark_eV": -4.6}}, "states_at_the_fermi_level_per_eV_per_atom": 0.64, "mean_states_per_eV_per_atom_in_ranges_from_the_fermi_level": {"−1.5 to 0 eV": 0.53, "−0.3 to 0 eV": 0.61, "0 to 0.3 eV": 0.68, "0 to 1.5 eV": 1.3}, "shares_at_the_fermi_level_percent": {"Ba 5d": 63, "Au 5d": 1, "the rest": 36}, "states_at_the_fermi_level_per_eV_per_atom_of_its_element": {"Ba 5d": 0.67, "Au 5d": 0.02}}, "ground_state": {"method": "r²SCAN", "program": "our DFT code", "energy_above_hull_meV_per_atom": 8, "magnetic_order": "none"}, "notes_on_the_results": {"notes": ["Within 1.5 eV of the Fermi level the density of states, per eV and atom and averaged over about 0.1 eV, is highest (2.16) at +0.70 eV. It stays above half of that from +0.48 to +1.13 eV. Unaveraged, it is under 0.002, as in a gap or a very light band, from about −3.33 to −1.28 eV.", "The remaining notes are on the crystal's structure and ground state.", "The crystal lies 8 meV per atom above another structure of this formula, one from the Materials Project in space group R-3."]}, "run_times": {"this_property": ["Our DFT code, r²SCAN single point with density of states, 2 runs (10 atoms, 6×6×6 k-mesh, 10×10×10 k-mesh for the density of states): 33 to 40 s each on 16 vCPUs (AMD EPYC).", "Of these, the runs added for the analysis of the shells (methods run: r²SCAN) used 11 vCPU-minutes.", "Of these, the runs added for the analysis of the Fermi level (methods run: r²SCAN) used 8.8 vCPU-minutes.", "A calculation may also rest on runs that weren't added for it."]}}